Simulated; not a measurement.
{"formula": "K3VO3Se", "space_group": "P2_1/m", "property": "refractive index and optical absorption", "method": {"name": "r²SCAN by independent particles, moved to HSE06's gap, without excitons, local fields, phonons or spin–orbit coupling", "program": "dft", "known_error": "In our tests on 54 crystals with direct gaps over 1.2 eV, it missed the refractive index measured below the gap by 3% on average, while Abbe numbers were about a quarter too high, and absorption near the edge was often only half the measured."}, "notes": ["The onsets share the error of HSE06's gap. In our tests on 25 oxides of early transition metals to which it gave 2 to 4 eV, HSE06 missed the measured gap, mostly an edge of absorption, by 0.4 eV on average, and was usually too wide.", "The remaining notes are on the crystal's structure and ground state.", "In a chromate or an alkali metal's vanadate, the gap in r²SCAN can be too wide, as four were by 15 to 23% in our tests."], "structure": {"cell": {"a": 6.875, "b": 5.905, "c": 8.976, "beta": 105}, "sites": [["K", "2e", 0.1852, 0.25, 0.0313], ["K", "2e", 0.2792, 0.25, 0.4813], ["K", "2e", 0.7385, 0.25, 0.2315], ["V", "2e", 0.8056, 0.25, 0.7104], ["O", "2e", 0.6964, 0.25, 0.5187], ["O", "4f", 0.0531, 0.5163, 0.2359], ["Se", "2e", 0.549, 0.25, 0.844]], "relaxed_in": "r²SCAN", "starting_structure": "a calculated one from the Open Quantum Materials Database"}, "values": {"refractive_index_at_long_wavelengths": 1.84, "electronic_permittivity": 3.37, "refractive_index_at_589_nm": 1.9, "refractive_index_at_589_nm_by_polarisation": {"at 46° from c": 1.84, "along b": 1.85, "at 31° from a": 2.0}, "birefringence_at_long_wavelengths": 0.11, "birefringence_at_589_nm": 0.161, "abbe_number": 18, "onset_of_direct_absorption_at_1_per_μm_eV": 4.0, "onset_above_band_gap_eV": 0.06, "onset_of_direct_absorption_at_10_per_μm_eV": 4.06, "direct_absorption_at_589_nm_per_μm": 0, "efficiency_of_an_ideal_solar_cell_0.5_μm_thick_by_direct_absorption_percent": 0.0}, "ground_state": {"method": "r²SCAN", "program": "dft", "energy_above_hull_meV_per_atom": 0, "magnetic_order": "none"}, "notes_on_the_results": {"notes": ["Every transition is moved up by 0.85 eV, which makes the least direct gap 3.98 eV, as in HSE06. The band gap in HSE06 is 3.94 eV, and without phonons nothing is absorbed between the two.", "The transition across r²SCAN's least direct gap, at Γ, is forbidden or nearly so: its Kane energy 2|p|²/m is under 0.01 eV. The first transition at that point whose mean Kane energy is 1 eV or more lies 2.13 eV higher. But absorption is strong just above that gap, so the transition across the least direct gap doesn't describe the edge.", "Some polarisation reaches 1 per μm at 3.99 eV, and at 4.10 eV all of them do, a spread of 0.12 eV. The first polarisation lies at 26° from a and the last at 41° from c, 89° apart.", "Up to 11 eV, the mean ε₂, smoothed by 0.1 eV, has 5 peaks, of which the lowest in energy and the most prominent are 3.3 at 4.2 eV, 5.4 at 6.4 eV, 4.2 at 7.2 eV and 4.0 at 8.9 eV."]}, "run_times": {"this_property": ["HSE06 single point with band energies (16 atoms, 18 k-points, bands at 7 k-points): 10 s on 16 vCPUs (AMD EPYC).", "r²SCAN single point with independent-particle optics (16 atoms, 48 k-points, 151 bands, k·p interpolation between the k-points): 74 s on 4 vCPUs (Intel Xeon).", "r²SCAN single point with independent-particle optics (16 atoms, 48 k-points, 1 k-point for the optics, 41 empty bands): 25 s on 4 vCPUs (Intel Xeon).", "Together these used 9.3 vCPU-minutes."]}}